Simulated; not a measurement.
{"formula": "La12Co5Ge", "space_group": "Immm", "property": "relaxed structure and formation energy", "method": {"name": "r²SCAN", "program": "dft", "known_error": "On magnetic metals in our tests, it missed measured formation enthalpies by 0.08 eV per atom and volumes by 2% on average. Its competing phases and elements may have used any of our builds. Put on one zero, their energies agreed within 0.13 meV per atom in nine of ten, but about one magnetic run in fifty ended in another state."}, "notes": ["A learned potential took the relaxation's first steps, and DFT finished it. No distortion of lower symmetry was looked for, except any that an order of spins or orbitals brings, so the crystal may be unstable against one.", "The hull is built from a list of measured and predicted phases of these elements, in the same method. Most of those were relaxed by a learned potential and then loosely by DFT, which in a few left the potential's cell as it was.", "In our tests the cohesive energies of 22 transition metals missed by 0.4 eV per atom on average, and a compound carries its elements' errors in proportion.", "The states at the Fermi level are averaged over about 0.1 eV.", "A label such as La1 counts that element's sites, in the structure's order.", "The formation energy is relative to double hcp La, ferromagnetic fcc Co (lower in r²SCAN than its usual form) and diamond Ge.", "Our list of phases has no other structure of this formula, so none was compared.", "r²SCAN puts the magnetic metals Cr, Fe and Co too low in energy beside many of their compounds, so one that has been made can seem unstable, most of all where that element is among its competing phases. In our tests, the formation energies of CoSb, Co₂P, Zr₂Co, HfCo₂, FeGe, FeSi and Cr₃Si lay about 0.1 to 0.2 eV per atom above measured ones, but those of Pt's alloys with Cr or Fe (CrPt₃, FePt, FePt₃ and Fe₃Pt) lay about as far below.", "r²SCAN can give a metal moments that are too large, or that the real one lacks, and can choose the wrong order."], "caution": "Some of these results are doubtful; see the notes after them.", "structure": {"cell": {"a": 9.502, "b": 10.053, "c": 10.357}, "sites": [["La", "8l", 0, 0.1893, 0.2151], ["La", "8m", 0.3141, 0, 0.3338], ["La", "8n", 0.3038, 0.1719, 0], ["Co", "2a", 0, 0, 0], ["Co", "4g", 0, 0.3062, 0], ["Co", "4j", 0.5, 0, 0.1461], ["Ge", "2c", 0.5, 0.5, 0]], "relaxed_in": "r²SCAN", "before_relaxation": {"source": "a calculated one from the Alexandria database", "space_group": "Immm", "cell": {"a": 9.641, "b": 9.976, "c": 10.321}, "sites": [["La", "8l", 0, 0.1839, 0.1976], ["La", "8m", 0.3099, 0, 0.3319], ["La", "8n", 0.3122, 0.1778, 0], ["Co", "2a", 0, 0, 0], ["Co", "4g", 0, 0.355, 0], ["Co", "4j", 0.5, 0, 0.1344], ["Ge", "2c", 0.5, 0.5, 0]]}}, "values": {"formation_energy_eV_per_atom": -0.11, "energy_above_hull_meV_per_atom": 67, "cohesive_energy_eV_per_atom": 4.26, "band_gap_eV": 0.0, "states_at_fermi_level_per_eV_per_atom": 0.66, "unenhanced_sommerfeld_coefficient_mJ_per_K2_per_mol_of_atoms": 1.56, "density_g_per_cm3": 6.83, "volume_Å3_per_atom": 27.48, "magnetic_order": "antiferromagnetic", "kind_of_order_is_decided_in_this_method": true, "net_moment_μB_per_formula_unit": 0.0, "dimensions_of_bonding": 3, "is_polar": false, "nearest_neighbours_Å": {"La–Co": 2.52, "La–Ge": 3.45}, "neighbours": {"La1": "2 Co at 2.52 and 2.93 Å (68° apart), 1 Ge at 3.51 Å and 9 La at 3.62 to 3.81 Å [1 more Co at 3.44 Å]", "La2": "3 Co (1 at 2.63 and 2 at 3.14 Å), 10 La at 3.44 to 3.89 Å and 1 Ge at 3.45 Å", "La3": "4 Co (2 at 2.96, 1 at 3.19 and 1 at 3.36 Å), 10 La at 3.46 to 3.89 Å and 1 Ge at 3.79 Å", "Co1": "8 La (4 at 2.93 and 4 at 3.36 Å) and 2 Co at 3.08 Å", "Co2": "8 La (2 at 2.52, 4 at 3.14 and 2 at 3.19 Å, the nearest two 124° apart) and 1 Co at 3.08 Å", "Co3": "6 La (2 at 2.63 and 4 at 2.96 Å, the nearest two 85° apart) and 1 Co at 3.03 Å", "Ge": "12 La (4 at 3.45, 4 at 3.51 and 4 at 3.79 Å) [icosahedron]"}, "lowest_mixture_of_other_formulas": [{"formula": "La4Co", "space_group": "I4_1/amd", "share_of_atoms": 0.432, "formation_energy_eV_per_atom": -0.05, "structure_is_from": "Alexandria"}, {"formula": "LaCo", "space_group": "P6_3/mmc", "share_of_atoms": 0.383, "formation_energy_eV_per_atom": -0.07, "structure_is_from": "our own calculations"}, {"formula": "La7Ge3", "space_group": "P6_3mc", "share_of_atoms": 0.185, "formation_energy_eV_per_atom": -0.696, "structure_is_from": "Alexandria"}], "energy_above_that_mixture_meV_per_atom": 67}, "notes_on_the_results": {"notes": ["The crystal's relaxation moved far from the starting structure."]}, "run_times": {"relaxation_and_ground_state": ["The learned potential PET-OMat, first guess at the structure, which DFT may not use (18 atoms): 15 s on 4 vCPUs (AMD EPYC).", "r²SCAN single point, 14 runs: from 16 s (18 atoms, 4×4×4 k-mesh, light settings) to 4.7 min (18 atoms, 4×4×4 k-mesh, spin-polarised, light settings) on 4 vCPUs, summing to 34 min.", "r²SCAN single point, 13 runs (spin-polarised): from 21 s (18 atoms, 4×4×4 k-mesh, light settings) to 1.9 min (72 atoms, 16 k-points, light settings) on 16 vCPUs, summing to 9.4 min.", "r²SCAN single point (36 atoms, 32 k-points, spin-polarised, light settings): 4 s on one H100 GPU.", "r²SCAN relaxation (18 atoms, 96 k-points, spin-polarised, 12 steps): 11 min on 4 vCPUs (Intel Xeon 6975P-C).", "r²SCAN relaxation (36 atoms, 54 k-points, spin-polarised, 6 steps): 65 s on 16 vCPUs (AMD EPYC).", "r²SCAN single point with band energies (36 atoms, 96 k-points, bands at 84 k-points, spin-polarised): 3.6 min on 16 vCPUs (AMD EPYC).", "Together these used 6.8 vCPU-hours and 4 s of an H100."]}}